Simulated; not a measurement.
{"formula": "Ho(TeO3)Cl", "space_group": "Pnma", "property": "large polarons", "method": {"name": "r²SCAN, by Fröhlich's model and Feynman's solution of it, from the band masses, the Born charges and the vibrations at Γ", "program": "our DFT code", "known_error": "In our tests on six simple semiconductors and halides, the electrons' coupling lay within 20% of the value that follows from measurements in five (listed by Devreese, arXiv:cond-mat/0004497) and was half of it in CuCl (whose measured phonon we took from memory), and holes, edges of d or f bands and compounds of Pb, Bi or Po weren't tested; none of those tests used our PAW files with 4f in the core."}, "notes": ["Spin–orbit coupling is left out. Where an edge is made of the levels of Te, other than s levels, it can change that carrier's mass severalfold, and the other values change with the mass.", "With 4f held in the core, the band edges are those of the other electrons, and the real crystal may have a 4f level between them.", "Masses are in electron masses, at the polar phonons' energy from each band edge, and α is the Fröhlich coupling. The model leaves out short-range forces, which can trap a carrier whatever its α.", "Here k is in the reciprocal vectors of the cell that is given.", "The remaining notes are on the crystal's structure and ground state.", "Ho is calculated as trivalent, with its 4f electrons held in the core, so their moment and levels are left out. Its PAW file is pslibrary's, regenerated with an added f projector that was set by agreement with VASP.", "The gap in r²SCAN is usually too narrow, but the 4f levels that are left out, above all Pr's and Tb's, can really lie inside a wide gap, and make the real one narrower still.", "The ground state's values with spin–orbit coupling are our DFT code's without it, plus the changes that VASP finds in r²SCAN, since our DFT code can't add it with our PAW files that hold 4f electrons in the core."], "caution": "Some of these results are doubtful; see the notes after them.", "values": {"electron_frohlich_coupling": null, "electron_polaron_binding_meV": null, "electron_polaron_mass_m_e": null, "hole_frohlich_coupling": 9.09, "hole_polaron_binding_meV": null, "hole_polaron_mass_m_e": null, "mean_longitudinal_polar_phonon_meV": 39}, "structure": {"cell": {"a": 7.381, "b": 6.936, "c": 9.04}, "sites": [["Ho", "4c", 0.0914, 0.25, 0.0362], ["Te", "4c", 0.1857, 0.25, 0.6306], ["Cl", "4c", 0.4239, 0.25, 0.1904], ["O", "4c", 0.2407, 0.25, 0.8299], ["O", "8d", 0.143, 0.5663, 0.0667]], "relaxed_in": "r²SCAN", "starting_structure": "a measured one from the Crystallography Open Database"}, "ground_state": {"method": "r²SCAN", "program": "our DFT code", "energy_above_hull_meV_per_atom": 0, "magnetic_order_without_4f_moments": "none"}, "notes_on_the_results": {"notes": ["ε∞ is 3.41 and ε₀ is 9.55, and 1/ε∞ − 1/ε₀, as a mean over directions, is 0.188. The longitudinal polar modes that screen most lie between 12 and 96 meV. One mean stands for them only roughly.", "Electrons, at a point near k = (0.02, 0.32, 0.24): the conductivity mass is 2.2, and α uses ⟨√m⟩² = 3.3. Summed over the polar modes, α is 6.67, and with a mean phonon of 40 meV the length √(ħ/2mω) is 5.4 Å. The polaron is bound by 302 meV, and its mass is 67. With the band's anisotropy, the coupling adds to the polaron's mass, to first order, as α = 10.51 would in a round band. By direction and band, the masses run from about 0.89 to 29 or more, so one mass stands for them only roughly. The polaron's binding and mass are unsure, since so strongly coupled a carrier may well trap itself and hop, which a large polaron's model doesn't describe. None of these numbers for the electrons counts as a value, since in some directions their band turns back short of the energy at which its mass is fitted, so that the fitted masses jump from one direction to the next.", "Holes, at a point near k = (0.35, 0.07, 0): the conductivity mass is 4.4, and α uses ⟨√m⟩² = 5.7. Summed over the polar modes, α is 9.09, and with a mean phonon of 39 meV the length √(ħ/2mω) is 4.2 Å. The polaron is bound by 451 meV, and its mass is 320. By direction and band, the masses run from about 2.9 to 14 or more, so one mass stands for them only roughly. The polaron's binding and mass count as no value, since so strongly coupled a carrier may well trap itself and hop, which a large polaron's model doesn't describe.", "Each band within 0.12 eV of an edge is calculated out to 0.4 Å⁻¹ from it, and interpolated smoothly between the calculated directions. The conductivity mass is from the carriers' mean squared speed in those bands, by Boltzmann's weights. Their kT is set to two fifths of the phonons' energy, so that a parabolic band's current would be carried at that energy.", "For the coupling and the range of masses, a band is taken as a parabola in each direction, which understates α and the polaron's mass where it flattens further out. Where it doesn't reach the phonons' energy, the parabola is fitted where it comes nearest to that, and is rough. In the coupling, a split-off band counts by its Boltzmann factor at 300 K, or is left out if it's over 0.04 eV away and flat in some direction. A polaron's mass is the conductivity mass times the factor that Feynman's whole solution gives for the ellipsoid that best fits its band."]}, "run_times": {"this_property": ["Our DFT code, r²SCAN DFPT Γ-point phonons, permittivity and Born charges with their ground state (24 atoms, 24 k-points, 96-point k-mesh for the field's response in a reduced basis): 11 min on 16 vCPUs (AMD EPYC).", "Our DFT code, r²SCAN single point with band energies, 2 runs (24 atoms, 24 k-points): 28 s (bands at 197 k-points) and 48 s (bands at 393 k-points) on 16 vCPUs (AMD EPYC).", "Our DFT code, r²SCAN single point with band energies, 2 runs (24 atoms, 24 k-points, bands at 1 k-point): 15 to 17 s each on 4 vCPUs (AMD EPYC).", "Together these used 3.4 vCPU-hours."]}}